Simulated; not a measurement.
{"formula": "CaAl2SiO6", "space_group": "C2", "property": "surface energy and band edges", "of": {"face": "(1 1 -1)", "terminations": ["CaO, with SiO at 0.44 Å beneath it as cut", "CaO, with O at 0.30 Å beneath it as cut"]}, "method": {"name": "r²SCAN on a slab", "program": "dft"}, "notes": ["The cut breaks 12.5 Ca–O (2.37 to 2.55 Å), 6.2 Al–O (1.78 to 2.04 Å) and 2.1 Si–O (1.63 Å) bonds per nm², for the two new faces together.", "The slab's two sides differ, so its energy and stress are their means, and any pair of numbers is in the order of the terminations.", "The slab is bare and stoichiometric. A learned potential (PET-OMat) chose its cut.", "The remaining notes are on the crystal's structure and ground state.", "The gap in r²SCAN is typically 20 to 30% too narrow, by our tests."], "caution": "Some of these results are doubtful; see the notes after them.", "structure": {"cell": {"a": 9.604, "b": 8.633, "c": 5.281, "beta": 105.93}, "sites": [["Ca", "2a", 0, 0, 0], ["Ca", "2b", 0, 0.3775, 0.5], ["Al", "2a", 0, 0.5996, 0], ["Al", "2b", 0, 0.7789, 0.5], ["Al", "4c", 0.2146, 0.2878, 0.0368], ["Si", "4c", 0.2091, 0.0931, 0.5323], ["O", "4c", 0.0959, 0.7712, 0.8627], ["O", "4c", 0.1134, 0.6071, 0.3825], ["O", "4c", 0.1283, 0.4597, 0.928], ["O", "4c", 0.1389, 0.9244, 0.4458], ["O", "4c", 0.1431, 0.2031, 0.2756], ["O", "4c", 0.1459, 0.1636, 0.7628]], "relaxed_in": "r²SCAN", "starting_structure": "a calculated one from the Open Quantum Materials Database", "slab": {"atoms": 100, "thickness_A": 21.9, "surface_cell": {"a": 6.46, "b": 7.46, "gamma": 93.0}}}, "values": {"mean_surface_energy_J_per_m2": null, "ionisation_energy_eV": null, "electron_affinity_eV": null}, "ground_state": {"method": "r²SCAN", "program": "dft", "energy_above_hull_meV_per_atom": 21, "magnetic_order": "none"}, "notes_on_the_results": {"notes": ["As cut, the slab has an electric field inside, from a polar cut or from charge that passes between its sides, and it wasn't relaxed. Another termination of this face needn't have one. Such a field tilts a slab's levels, and makes its energy depend on its thickness. So its figures are unreliable, and none is given as a value."], "on_the_method": {"known_error": "None applies, since it gives no value."}}, "run_times": {"this_property": ["The learned potential PET-OMat, first guess at the structure, which DFT may not use (20 atoms): 11 s on 4 vCPUs (AMD EPYC).", "The learned potential PET-OMat, screening and relaxations of candidate slabs, 6 runs: from 1.8 min (at most 128 atoms, 1 face) to 16 min (at most 128 atoms, 15 faces) on 16 vCPUs, summing to 35 min.", "r²SCAN single point, 18 runs: from 30 s (60 atoms, 16 k-points, cell with vacuum) to 13 min (120 atoms, 45 k-points, cell with vacuum) on 16 vCPUs, summing to 56 min.", "r²SCAN single point, 5 runs (20 atoms): from 21 s (4×4×4 k-mesh) to 35 s (72 k-points) on 4 vCPUs, summing to 2.2 min.", "r²SCAN relaxation in a fixed cell, 3 runs (cell with vacuum): from 17 s (60 atoms, 8 k-points, 7 steps) to 2.2 min (100 atoms, 28 k-points, 3 steps) on 16 vCPUs, summing to 4.3 min.", "r²SCAN single point with band energies (100 atoms, 66 k-points, bands at 22 k-points, cell with vacuum): 5.9 min on 16 vCPUs (Intel Xeon).", "r²SCAN single point with band energies, 2 runs (20 atoms, bands at 1 k-point): 10 s (30 k-points) and 12 s (36 k-points) on 4 vCPUs (AMD EPYC).", "HSE06 single point with band energies (20 atoms, 30 k-points, bands at 3 k-points): 25 s on 16 vCPUs (Intel Xeon).", "HSE06 single point (60 atoms, 12 k-points, cell with vacuum): 99 s on 16 vCPUs (AMD EPYC).", "Together these used 28 vCPU-hours.", "These runs were for 5 cuts of its faces together."]}}